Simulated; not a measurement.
{"formula": "Y6FeSi2S14", "space_group": "P3", "property": "dielectric response", "method": {"name": "r²SCAN finite displacements for the vibrations and the Born charges, by forces and Berry phases, and HSE06 perturbation theory for the electronic permittivity, at 0 K, in its magnetic order and averaged over that order's domains", "program": "dft", "known_error": "In our tests of this method on magnetic insulators in which HSE06 gave a value, most of them with a U, the electronic permittivity was typically 5% from the measured one (12 crystals, whose mean errors reached 10%), and the static one typically 7% (15, many measured at room temperature, whose mean errors reached 21%)."}, "notes": ["Perturbation theory here doesn't take r²SCAN with spin, so the electronic permittivity is HSE06's, on the same structure.", "The indices and the reflectance, at normal incidence, hold well below the gap and above the vibrations, and the polarisability is by Clausius and Mossotti's relation. A single permittivity is a mean over directions, and the single index and the reflectance follow from the mean electronic permittivity. The principal indices are listed lowest first, and the birefringence is their spread.", "Tensors have x along a and y in the plane of a and b, and a Born tensor is that of the atom at its site's listed position, with a row for each direction of the field. An element's sites are numbered in the structure's order.", "The listed frequencies are harmonic, at Γ and transverse, with each degenerate set given once. Stability away from Γ wasn't calculated.", "The static permittivity is for a cell that keeps its shape, so it leaves out any part from a piezoelectric strain.", "The remaining notes are on the crystal's structure and ground state.", "r²SCAN can choose the wrong magnetic order, or give one to a crystal that really has none."], "caution": "Some of these results are doubtful; see the notes after them.", "values": {"static_permittivity": 16.0, "electronic_permittivity": 6.35, "ionic_permittivity": 9.7, "refractive_index": 2.52, "principal_refractive_indices": [2.519, 2.519, 2.521], "birefringence": 0.002, "reflectance_below_the_gap": 0.186, "electronic_polarisability_Å3_per_formula_unit": 72.8, "static_permittivity_tensor": [[14.3, 0, 0], [0, 14.3, 0], [0, 0, 19.5]], "electronic_permittivity_tensor": [[6.35, 0, 0], [0, 6.35, 0], [0, 0, 6.36]], "born_charges_e": [{"site": "Y1", "mean": 3.95, "tensor": [[3.42, -0.21, 0.25], [-0.07, 4.76, 0.58], [0.18, 0.38, 3.67]]}, {"site": "Y2", "mean": 4.0, "tensor": [[4.3, 0.55, 0.5], [0.63, 3.81, 0], [-0.08, -0.29, 3.89]]}, {"site": "Fe", "mean": 1.78, "tensor": [[1.8, -0.04, 0], [0.04, 1.8, 0], [0, 0, 1.76]]}, {"site": "Si1", "mean": 2.96, "tensor": [[2.75, 0.19, 0], [-0.19, 2.75, 0], [0, 0, 3.37]]}, {"site": "Si2", "mean": 2.93, "tensor": [[2.75, 0.21, 0], [-0.21, 2.75, 0], [0, 0, 3.3]]}, {"site": "S1", "mean": -2.06, "tensor": [[-1.84, -0.05, 0], [0.05, -1.84, 0], [0, 0, -2.52]]}, {"site": "S2", "mean": -2.12, "tensor": [[-1.86, -0.06, 0], [0.06, -1.86, 0], [0, 0, -2.65]]}, {"site": "S3", "mean": -2.44, "tensor": [[-2.84, -0.12, 0.05], [-0.2, -1.88, 0.15], [-0.04, 0.2, -2.59]]}, {"site": "S4", "mean": -2.11, "tensor": [[-2.51, 0.16, 0.01], [0.23, -2.1, -0.19], [0.12, -0.15, -1.71]]}, {"site": "S5", "mean": -2.5, "tensor": [[-2.3, 0.54, -0.34], [0.4, -2.47, -0.39], [-0.42, -0.29, -2.75]]}, {"site": "S6", "mean": -2.06, "tensor": [[-2.36, -0.31, 0.18], [-0.22, -2.24, -0.09], [0.19, 0.06, -1.6]]}], "infrared_active_frequencies_cm-1": [62, 89, 98, 100, 105, 108, 116, 126, 133, 142, 153, 153, 161, 161, 164, 172, 186, 188, 196, 199, 203, 212, 212, 224, 230, 233, 239, 247, 250, 260, 279, 285, 288, 288, 301, 313, 313, 318, 401, 403, 505, 524, 558, 564], "permittivity_that_each_adds": [0.73, 0.01, 0.2, 0.21, 0.02, 0.27, 0.1, 0.02, 0.01, 0.28, 0.62, 1.33, 0.95, 0.28, 0.95, 0.24, 0.09, 0.05, 0.02, 0.05, 0.58, 0.52, 0.01, 0.0, 0.08, 0.04, 0.16, 0.03, 0.21, 0.04, 0.0, 0.25, 0.0, 0.66, 0.15, 0.0, 0.03, 0.08, 0.0, 0.0, 0.26, 0.0, 0.13, 0.0], "other_optical_frequencies_cm-1": [], "highest_polar_longitudinal_frequency_cm-1": 578}, "structure": {"cell": {"a": 9.82, "c": 5.695}, "sites": [["Y", "3d", 0.1311, 0.358, 0], ["Y", "3d", 0.356, 0.2253, 0.4982], ["Fe", "1a", 0, 0, 0.7859], ["Si", "1b", "1/3", "2/3", 0.4159], ["Si", "1c", "2/3", "1/3", 0.9094], ["S", "1b", "1/3", "2/3", 0.7841], ["S", "1c", "2/3", "1/3", 0.278], ["S", "3d", 0.0927, 0.2463, 0.5449], ["S", "3d", 0.1057, 0.5832, 0.2678], ["S", "3d", 0.2478, 0.1568, 0.0244], ["S", "3d", 0.5233, 0.1057, 0.7617]], "relaxed_in": "r²SCAN", "starting_structure": "a calculated one from the Materials Project"}, "ground_state": {"method": "r²SCAN", "program": "dft", "energy_above_hull_meV_per_atom": 0, "magnetic_order": "antiferromagnetic", "kind_of_order_is_decided_in_this_method": false}, "notes_on_the_results": {"notes": ["Of the 9.70 that the ions add to the mean permittivity, 1.33 comes from the vibration at 153 cm⁻¹ (kinetic energy 62% S and 28% Y), 0.95 from that at 161 cm⁻¹ (53% Y and 39% S) and 0.95 from that at 164 cm⁻¹ (53% Y and 36% S). The lowest vibration that adds 0.1 or more is at 62 cm⁻¹ (73% Y and 24% S), and adds 0.73. The polar vibrations' mean frequency, weighted by what each adds and taken over inverse squares, is 137 cm⁻¹.", "The lowest optical vibration's kinetic energy is 73% Y and 24% S, and the highest one's 62% Si and 38% S.", "Where the gap without exact exchange is narrow or closed, as it is here, HSE06's electronic permittivity can be far off.", "A comparison in PBEsol, with a U of 3.5 eV on Fe, on the crystal relaxed again, gave no result. One of its runs stopped before its end. That relaxation, and any run in PBEsol with phonons or Berry phases, count in this record's times, but not in its values.", "The remaining notes are on the crystal's structure and ground state.", "The magnetic order is undecided, since the lowest states are too close to rank with confidence.", "A distortion to a lower symmetry strains the crystal by up to 0.4% and shifts atoms by up to 0.04 Å, which is averaged out in the structure that is given.", "Without a U, the gap in r²SCAN of a compound with moments on an open d shell can be several times too narrow."]}, "run_times": {"this_property": ["r²SCAN finite-difference Γ-point phonons with their ground state (46 atoms, 24 k-points, spin-polarised): 2.4 h on 16 vCPUs (AMD EPYC).", "r²SCAN single point with Berry-phase polarisation, 139 runs (46 atoms, 4×4×4 k-mesh, spin-polarised): 1.7 to 10 min each on 16 vCPUs, summing to 9.6 h.", "HSE06 single point (46 atoms, 12 k-points, spin-polarised): 3.5 min on 16 vCPUs (AMD EPYC).", "HSE06 DFPT permittivity and Born charges with their ground state (46 atoms, 12 k-points, further k-points of its own for the field's response, spin-polarised): 76 min on 32 vCPUs (Intel Xeon).", "PBEsol+U single point, 3 runs (46 atoms, spin-polarised): from 14 s (12 k-points) to 3.6 min (48 k-points) on 16 vCPUs, summing to 4.2 min.", "PBEsol+U search for the lowest filling of the orbitals (46 atoms, 4 k-points, spin-polarised, light settings): 2.5 min on 4 vCPUs (Intel Xeon).", "PBEsol+U relaxation (46 atoms, 12 k-points, spin-polarised, 6 steps): 36 s on 16 vCPUs (AMD EPYC).", "PBEsol+U single point with band energies, 3 runs (46 atoms, 48 k-points, spin-polarised): from 91 s (bands at 15 k-points) to 5.1 min (bands at 82 k-points) on 16 vCPUs (Intel Xeon), summing to 11 min.", "PBEsol+U DFPT Γ-point phonons, permittivity and Born charges with their ground state, unfinished (46 atoms, 3×3×3 k-mesh, spin-polarised): 20 h on 16 vCPUs (Intel Xeon).", "Together these used 559 vCPU-hours."]}}